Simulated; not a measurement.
{"formula": "Eu2HoTaO6", "space_group": "P2_1/c", "property": "dielectric response", "method": {"name": "r²SCAN finite displacements for the vibrations and the Born charges, by forces and Berry phases, and HSE06 perturbation theory for the electronic permittivity, at 0 K, in its magnetic order", "program": "our DFT code", "known_error": "In our tests of this method on magnetic insulators in which HSE06 gave a value, most of them with a U, the electronic permittivity was typically 5% from the measured one (12 crystals, whose mean errors reached 10%), and the static one typically 7% (15, many measured at room temperature, whose mean errors reached 21%), but no tested crystal had 4f in the core."}, "notes": ["Perturbation theory here doesn't take r²SCAN with spin, so the electronic permittivity is HSE06's, on the same structure. In our tests HSE06's electronic permittivity was 5% below the measured one in MnO, but 20 and 51% above it in two compounds of Eu.", "The indices and the reflectance, at normal incidence, hold well below the gap and above the vibrations, and the polarisability is by Clausius and Mossotti's relation. A single permittivity is a mean over directions, and the single index and the reflectance follow from the mean electronic permittivity. The principal indices are listed lowest first, and the birefringence is their spread.", "Tensors have x along a and y in the plane of a and b, and a Born tensor is that of the atom at its site's listed position, with a row for each direction of the field. An element's sites are numbered in the structure's order.", "The listed frequencies are harmonic, at Γ and transverse, with each degenerate set given once. Stability away from Γ wasn't calculated.", "The remaining notes are on the crystal's structure and ground state.", "Ho is calculated as trivalent, with its 4f electrons held in the core, so their moment and levels are left out. Its PAW file is pslibrary's, regenerated with an added f projector that was set by agreement with VASP.", "r²SCAN can make the volume of a compound of divalent Eu 5% too small.", "r²SCAN puts europium's filled 4f states too high, so the real gap may be much wider than r²SCAN's.", "r²SCAN can choose the wrong magnetic order, or give one to a crystal that really has none."], "caution": "Some of these results are doubtful; see the notes after them.", "structure": {"cell": {"a": 5.75, "b": 5.871, "c": 9.983, "beta": 124.93}, "sites": [["Eu", "4e", 0.2621, 0.0456, 0.7497], ["Ho", "2a", 0, 0, 0], ["Ta", "2d", 0.5, 0, 0.5], ["O", "4e", 0.1738, 0.0275, 0.2649], ["O", "4e", 0.2694, 0.6962, 0.0464], ["O", "4e", 0.3582, 0.2233, 0.0509]], "relaxed_in": "r²SCAN", "starting_structure": "a calculated one from the Materials Project"}, "values": {"static_permittivity": 23.9, "electronic_permittivity": 4.44, "ionic_permittivity": 19.5, "refractive_index": 2.11, "principal_refractive_indices": [2.095, 2.114, 2.114], "birefringence": 0.019, "reflectance_below_the_gap": 0.127, "electronic_polarisability_Å3_per_formula_unit": 17.6, "static_permittivity_tensor": [[23.8, 0, 0], [0, 23.8, 0], [0, 0, 24.1]], "electronic_permittivity_tensor": [[4.45, 0, -0.03], [0, 4.47, 0], [-0.03, 0, 4.41]], "born_charges_e": [{"site": "Eu", "mean": 2.32, "tensor": [[2.51, -0.1, -0.01], [-0.13, 2.36, -0.08], [0.04, -0.03, 2.1]]}, {"site": "Ho", "mean": 4.63, "tensor": [[4.6, -0.28, 0.47], [0.06, 4.66, -0.05], [-0.24, 0.21, 4.63]]}, {"site": "Ta", "mean": 7.2, "tensor": [[7.12, -0.2, -0.45], [-0.29, 7.24, 0.08], [-0.08, -0.41, 7.24]]}, {"site": "O1", "mean": -2.74, "tensor": [[-2.33, -0.18, -0.35], [-0.23, -1.94, 0.03], [-0.34, 0.13, -3.94]]}, {"site": "O2", "mean": -2.75, "tensor": [[-3.22, 0.93, 0.13], [0.88, -2.96, 0.09], [0.18, -0.01, -2.07]]}, {"site": "O3", "mean": -2.75, "tensor": [[-2.82, -0.91, 0.23], [-1.04, -3.4, 0.43], [0.28, 0.32, -2.02]]}], "infrared_active_frequencies_cm-1": [71, 80, 81, 93, 99, 106, 109, 123, 123, 157, 173, 177, 185, 185, 192, 224, 238, 242, 243, 258, 281, 286, 298, 315, 344, 348, 416, 496, 500, 502, 510, 519, 525], "permittivity_that_each_adds": [0.0, 0.1, 0.11, 0.19, 0.0, 0.02, 0.77, 0.35, 0.25, 1.08, 2.34, 2.37, 0.7, 0.17, 0.26, 0.02, 1.15, 0.03, 1.3, 3.26, 0.6, 0.0, 1.44, 1.3, 0.08, 0.05, 0.05, 0.05, 0.0, 0.52, 0.46, 0.05, 0.38], "other_optical_frequencies_cm-1": [85, 93, 99, 102, 111, 114, 165, 180, 196, 232, 275, 282, 339, 371, 399, 408, 413, 443, 569, 576, 582, 668, 729, 760], "highest_polar_longitudinal_frequency_cm-1": 676}, "ground_state": {"method": "r²SCAN", "program": "our DFT code", "energy_above_hull_meV_per_atom": 0, "magnetic_order_without_the_4f_moments_of_Ho": "antiferromagnetic"}, "notes_on_the_results": {"notes": ["Of the 19.5 that the ions add to the mean permittivity, 3.26 comes from the vibration at 258 cm⁻¹ (kinetic energy 66% O and 30% Ta), 2.37 from that at 177 cm⁻¹ (50% Ho, 27% O and 22% Ta) and 2.34 from that at 173 cm⁻¹ (56% Ho, 24% O and 20% Ta). The lowest vibration that adds 0.1 or more is at 80 cm⁻¹ (77% Eu and 16% Ho), and adds 0.10. The polar vibrations' mean frequency, weighted by what each adds and taken over inverse squares, is 192 cm⁻¹.", "The lowest optical vibration's kinetic energy is 61% Eu, 17% Ta and 13% Ho, and the highest one's 100% O.", "Where the gap without exact exchange is narrow or closed, as it is here, HSE06's electronic permittivity can be far off.", "The structure's symmetry forbids piezoelectricity.", "For comparison, the crystal was relaxed again and calculated wholly in PBEsol, with a U of 8.8 eV on Eu. Its volume there is the same. Its gap on the k-mesh is then 3.22 eV. That gives a mean electronic permittivity of 4.78 and a static one of 28.6, with the lowest vibration at 70 cm⁻¹. That relaxation, and any run in PBEsol with phonons or Berry phases, count in this record's times, but not in its values.", "The remaining notes are on the crystal's structure and ground state.", "Learned potentials relaxed some other structures of this formula and put them higher, and DFT didn't calculate them, so one may still be lower.", "Going by its formulas, the lowest mixture of competing phases holds more trivalent Eu than the crystal does. r²SCAN binds that ion too weakly, and so puts the crystal too low against that mixture.", "A further run in VASP shows that spin–orbit coupling may open, close or invert a gap in the ground state."]}, "run_times": {"this_property": ["Our DFT code, r²SCAN finite-difference Γ-point phonons with their ground state (20 atoms, 150 k-points, spin-polarised): 1.7 h on 16 vCPUs (Intel Xeon).", "Our DFT code, r²SCAN single point with Berry-phase polarisation, 31 runs (20 atoms, 245 k-points, spin-polarised): 46 s to 4.1 min each on 16 vCPUs, summing to 65 min.", "Our DFT code, HSE06 single point (20 atoms, 36 k-points, spin-polarised): 4.5 min on 16 vCPUs (AMD EPYC).", "Our DFT code, HSE06 DFPT permittivity and Born charges with their ground state (20 atoms, 36 k-points, spin-polarised): 80 min on 32 vCPUs (Intel Xeon).", "Our DFT code, PBEsol+U single point (20 atoms, 36 k-points, spin-polarised): 39 s on 4 vCPUs (AMD EPYC).", "Our DFT code, PBEsol+U single point (20 atoms, 150 k-points, spin-polarised): 44 s on 16 vCPUs (AMD EPYC).", "Our DFT code, PBEsol+U relaxation (20 atoms, 36 k-points, spin-polarised, 8 steps): 1.9 min on 16 vCPUs (AMD EPYC).", "Our DFT code, PBEsol+U single point with band energies, 3 runs (20 atoms, 150 k-points, spin-polarised): from 49 s (bands at 10 k-points) to 77 s (bands at 97 k-points) on 16 vCPUs (AMD EPYC), summing to 3.0 min.", "Our DFT code, PBEsol+U DFPT Γ-point phonons, permittivity and Born charges with their ground state (20 atoms, 36 k-points, 144-point k-mesh for the field's response in a reduced basis, spin-polarised): 48 min on 16 vCPUs (Intel Xeon).", "Together these used 103 vCPU-hours."]}}